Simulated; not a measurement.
{"fragment": "HCOO", "formula": "CHO2", "covered_by": "C2H5*, 8 in the cell, or 5.9 a nm²", "face": "Ru(10-15)", "about": "Part of a network of reactions for the thermal atomic layer deposition of Ru on itself. The slab was cut from the crystal at rev-vdW-DF2's lattice (a = 2.711, c = 4.276 Å), and is 7.2 Å thick, with its lowest 50% of atoms held. It has narrow (0001) terraces, between steps of both close-packed sorts. In rev-vdW-DF2's tests of this slab with Cl, CO and an adatom, a finer k-mesh than the energies' moved an energy of adsorption by up to 0.01 eV (0.6%), a wider cell (where the site was the same) by 0.01 eV (0.6%), and more held layers by 0.13 eV (7.0%), where the percentages are of those energies' mean size.", "method": "Plane-wave PAW DFT in our DFT code. rev-vdW-DF2 made the structures and vibrations, from starts that learned potentials proposed, and r²SCAN+rVV10, optB88-vdW and RPBE are single points on those structures. optB88-vdW is close kin to rev-vdW-DF2, so their agreement shows little. RPBE has no dispersion, so it binds large fragments too weakly, to the slab and to each other. A star marks what is adsorbed. Energies are electronic, with no zero-point energy unless they say so. PET-MAD ran with D3 dispersion. The slab is Ru80, with its lowest 40 atoms held, in a cell of 1.35 nm² by 25 Å, with a dipole correction. Its k-mesh is 2×2 shifted for structures and 3×3 for energies, which are extrapolated from a Gaussian smearing of 0.2 eV. Each energy had a search for lower electronic states. rev-vdW-DF2's also tested for a magnet, and the other methods have spin only where it found one. In a bond or a structure the slab's atoms are marked (s) and the layer's (l), and z is from the slab's highest atom under the layer alone. Atoms count as bonded within 1.22 times the sum of their covalent radii plus 0.1 Å, and hollows of different stacking aren't told apart. Wavenumbers are with the slab held still, so by the reduced mass the stretch of a bond to one of its atoms is too low, by up to about half where that atom is much the lighter. The layer is held still too, so the stretch of a heavy atom's bond to one of its light atoms can be several times too low. The layer's copies are spectators, and whatever the equation names is added to them. Every structure has that same count, which stay whole on the slab but are arranged anew, and its energy is taken against the layer alone, as its own search arranged it, which needn't be the lowest way. What is added can squeeze the spectators into the rest of a small cell, which can cost more than on a wide face at this coverage. Only a metal atom that is added, bare or in a complex, may bond to spectators, and not if one of its ligands is their like. Any other bond to one counts as another species, and so as another step. Whether such a layer would form, or last at a process's temperature, isn't tested here.", "the_layer_alone_in_rev-vdW-DF2": {"copies_by_their_bonds": {"C to 2 Ru; H to 1 Ru": 3, "C to 1 Ru": 2, "C to 3 Ru; H to 1 Ru (×2)": 1, "C to 2 Ru": 1, "C to 3 Ru": 1}}, "known_errors": ["Against 9 binding energies of H, O and small molecules on Ru, Rh and Ir, derived from measurements, the mean absolute error was 0.33 eV (29% of the mean size) in rev-vdW-DF2, 0.49 (43%) in r²SCAN+rVV10, 0.33 (29%) in optB88-vdW and 0.29 (25%) in RPBE. In rev-vdW-DF2, all of them were too strong. RPBE's error is mostly that of NH₃ and two alkanes, which it binds too weakly or not at all. In rev-vdW-DF2, 7 differences between them of over 0.2 eV (0.61 on average) were 25% off, and 100% had the right sign. So rev-vdW-DF2 missed our pass mark (0.2 eV and 25%, with differences under 50% off and 85% right in sign). Trends between faces are barely tested. No measured case had a halogen, a precursor or a large ligand, or was on Mo or a compound.", "That check is of clean faces. Among spectators only two values were checked, water's binding among O on Ru and CO's barrier to burning among O on Rh (with 0.44 of a layer, against the measured 0.5), and the mean absolute error was 0.18 eV (20% of the mean size) in rev-vdW-DF2, 0.33 (37%) in r²SCAN+rVV10, 0.18 (21%) in optB88-vdW and 0.27 (30%) in RPBE. These are too few for a pass.", "A lower arrangement may exist. A fragment that is no step's reactant has seldom had such a start.", "Of 161 random states and tops on covered faces, a search twice as long from another seed found one lower by over 0.1 eV for 29 (18%), by 1.12 eV at most, and only a higher one for 25. It found one for 1 of the 2 that had none.", "In 14 random cases with no spin in the narrower cells, VASP's r²SCAN+rVV10 gave the saddles' heights over their two ends within 0.008 eV of this program's on average (1.0% of their mean size), and 0.04 eV at worst."], "search": "The learned potential PET-MAD relaxed 64 starts, and then 32 changes to the lowest. Some were set aside, as a spectator broke up (6 starts); it broke up (1 start). Another learned potential relaxed the lowest again. DFT relaxed 4 of the proposed structures.", "reaction": "2 H2O(g) + CH4(g) → HCOO* + 3.5 H2(g)", "its_energy_eV": {"covered": {"rev-vdW-DF2": 0.92, "r²SCAN+rVV10": 0.9, "optB88-vdW": 0.9, "RPBE": 2.61, "range": "1.71 eV, 128% of their mean size (0.02 eV without RPBE)", "signs": "agree"}, "clean": {"rev-vdW-DF2": 0.05, "r²SCAN+rVV10": 0.09, "optB88-vdW": -0.08, "RPBE": 0.8}}, "rise_from_the_clean_face_eV": {"rev-vdW-DF2": 0.87, "r²SCAN+rVV10": 0.81, "optB88-vdW": 0.98, "RPBE": 1.81, "range": "1.00 eV, 89% of their mean size (0.17 eV without RPBE)", "signs": "agree"}, "in_rev-vdW-DF2": {"bonded": "O to 1 Ru (×2)", "bonded_on_the_clean_face": "O to 1 Ru (×2)", "bonds_to_the_slab_Å": {"O1–Ru(s)": [2.08], "O4–Ru(s)": [2.11]}, "own_bonds_Å": {"O1–C2": 1.27, "C2–H3": 1.11, "C2–O4": 1.26}, "bader_charge_e": -0.65, "bader_charges_e": {"O1": -1.13, "C2": 1.56, "H3": 0.05, "O4": -1.13}, "work_function_eV": {"the_layer_alone": 3.86, "with_it": 3.66}, "wavenumbers_cm-1": "134 148 178 310 322 347 741 943 1292 1331 1510 2909", "to_the_nearest_spectators_Å": ["O1–H(l) 2.35", "O4–H(l) 2.38", "O1–H(l) 2.46"], "structure_Å": "O1 0.00 0.00 1.63; C2 -0.28 -1.16 2.06; H3 -0.82 -1.21 3.02; O4 0.00 -2.26 1.50; Ru(s) 0.76 0.34 -0.29; Ru(s) 1.17 -2.32 -0.26; H(l) -2.18 0.87 1.79; H(l) 0.00 -4.41 2.50; H(l) 2.24 0.83 2.25"}, "run_times": ["a search for a fragment's layers with the learned potential PET-MAD (178 atoms): 8,970 s on 16 vCPUs (AMD EPYC).", "anneals by molecular dynamics, and relaxations with a learned potential, and not DFT (136 atoms): 132 s on one shared H100.", "relaxations with a learned potential, and not DFT, 2 runs (136 to 140 atoms): 2 to 3 s each on one shared H100.", "rev-vdW-DF2 relaxation of a slab in our DFT code, 9 runs (136 to 140 atoms): 190 to 746 s each on 16 vCPUs (AMD EPYC, Intel Xeon).", "rev-vdW-DF2 single point on a slab in our DFT code, with a search for lower electronic states, 3 runs (136 to 140 atoms): 41 to 554 s each on 16 vCPUs (AMD EPYC, Intel Xeon).", "a search for a fragment's poses with the learned potential PET-MAD (84 atoms): 513 s on 16 vCPUs (Intel Xeon).", "a search for a fragment's poses among spectators with the learned potential PET-MAD (140 atoms): 1,112 s on 16 vCPUs (AMD EPYC).", "r²SCAN+rVV10 single point on a slab in our DFT code, with a search for lower electronic states, 2 runs (136 to 140 atoms): 219 to 848 s each on 16 vCPUs (AMD EPYC, Intel Xeon).", "optB88-vdW single point on a slab in our DFT code, with a search for lower electronic states, 2 runs (136 to 140 atoms): 66 to 76 s each on 16 vCPUs (AMD EPYC).", "RPBE single point on a slab in our DFT code, with a search for lower electronic states, 2 runs (136 to 140 atoms): 70 to 96 s each on 16 vCPUs (AMD EPYC).", "rev-vdW-DF2 force constants of an adsorbate by finite differences in our DFT code (140 atoms): 1,266 s on 16 vCPUs (Intel Xeon)."]}